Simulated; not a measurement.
{"formula": "FeCl3", "space_group": "R-3", "property": "relaxed structure and formation energy", "method": {"name": "r²SCAN+U+rVV10 (U = 2.5 eV on Fe)", "program": "dft", "known_error": "On oxides and halides with a U in our tests, it missed measured formation enthalpies by 0.03 eV per atom and volumes by 2% on average. Its competing phases and elements may have used any of our builds. Put on one zero, their energies agreed within 0.13 meV per atom in nine of ten, but about one magnetic run in fifty ended in another state."}, "notes": ["The hull is built from a list of measured and predicted phases of these elements, in the same method. Most of those were relaxed by a learned potential and then loosely by DFT, which in a few left the potential's cell as it was.", "The energies of the metals with a U, and of O₂, F₂ and Cl₂, each have a shift that is fitted to measured formation enthalpies.", "The formation energy is relative to Fe's fitted energy and Cl₂'s fitted energy.", "Its gap is called direct or indirect in the zone of the magnetic cell, which is twice as large as the crystal's primitive cell and folds its bands.", "In our tests on five chlorides and bromides, the gap in r²SCAN with a U was up to 1.5 eV too narrow.", "r²SCAN+U+rVV10 can choose the wrong magnetic order, or give one to a crystal that really has none."], "values": {"formation_energy_eV_per_atom": -1.055, "energy_above_hull_meV_per_atom": 0, "band_gap_eV": 2.17, "gap_is_direct": false, "least_direct_gap_eV": 2.22, "density_g_per_cm3": 2.92, "volume_Å3_per_atom": 23.08, "magnetic_order": "antiferromagnetic", "kind_of_order_is_decided_in_this_method": true, "net_moment_μB_per_formula_unit": 0.0, "dimensions_of_bonding": 2, "is_polar": false, "nearest_neighbours_Å": {"Fe–Cl": 2.39}, "neighbours": {"Fe": "6 Cl at 2.39 Å [FeCl₆ octahedron, angles 86 to 94°]", "Cl": "2 Fe at 2.39 Å (94° apart)"}, "shortest_distances_of_other_pairs_Å": {"Fe–Fe": 3.5}, "lowest_mixture_of_other_formulas": [{"formula": "Fe3Cl8", "space_group": "C2/m", "share_of_atoms": 0.917, "formation_energy_eV_per_atom": -1.045, "structure_is_from": "OQMD"}, {"formula": "Cl2", "share_of_atoms": 0.083}], "energy_above_that_mixture_meV_per_atom": -97}, "measured": ["Measured at an unlisted temperature: a = 6.065 Å and c = 17.420 Å (Hashimoto et al., Journal of Applied Crystallography, 1989; COD 9012000). The relaxed volume is 0.2% smaller. In the measured cell, the relaxed fractional coordinates put every atom within 0.03 Å of its measured place.", "The measured enthalpy of formation is −1.025 eV per atom, at 298 K, by solution calorimetry, taken here to be of the form with space group R-3 (assessed by Parker and Khodakovskii, Journal of Physical and Chemical Reference Data, 1995).", "The measured magnetic order is antiferromagnetic, helical, k = (4/15, 1/15, 3/2), at 5 K, by neutron scattering, on a single crystal (Gao et al., arXiv:2112.11327, 2021).", "The measured ordered moment of its Fe atoms is 4.3 μB, at 4.2 K, by neutron diffraction (quoted by McGuire, arXiv:1704.08225, 2017).", "The measured Néel temperature is about 8 K, by neutron scattering, on a single crystal (Gao et al., arXiv:2112.11327, 2021).", "The measured Weiss temperature is −17 K, from the magnetic susceptibility, on a single crystal (Gao et al., arXiv:2112.11327, 2021).", "The measured heat capacity is 24.24 J/(K·mol of atoms), at 298 K, by adiabatic calorimetry (Stuve et al., Bureau of Mines Report of Investigations 8420, 1980).", "The measured standard entropy is 36.96 J/(K·mol of atoms), at 298 K, by adiabatic calorimetry (Stuve et al., Bureau of Mines Report of Investigations 8420, 1980).", "A measured enthalpy of formation is usually for about 298 K, and from the elements in their standard states. It includes zero-point motion and the heat that the compound and its elements take up from 0 K, which a calculated formation energy leaves out.", "A real order can be non-collinear, or repeat over a longer distance than any of the few arrangements that are calculated.", "An ordered moment that is measured by neutrons includes the orbital part, and in an antiferromagnet is lowered by zero-point fluctuations of the spins, while a calculated one is the spin within a sphere.", "Measured: density 2.9 g/cm³ (hexagonal, 298 K).", "Measured: density 2.898 g/cm³ (298 K).", "Measured: formation enthalpy -399.49 kJ/mol, or -1.0351 eV/atom (298.15 K).", "Measured: formation enthalpy -399.4 kJ/mol, or -1.035 eV/atom (298.15 K, quoted from published thermochemical data).", "Measured: formation enthalpy -399.5 kJ/mol, or -1.035 eV/atom (molysite, 298.15 K).", "Measured: volume 23.12 Å³/atom (diffraction).", "Measured: volume 23.04 Å³/atom (diffraction)."], "structure": {"cell": {"a": 6.071, "c": 17.353}, "sites": [["Fe", "6c", 0, 0, 0.1665], ["Cl", "18f", 0.0006, 0.3556, 0.4212]], "relaxed_in": "r²SCAN+U+rVV10 (U = 2.5 eV on Fe)", "before_relaxation": {"source": "a measured one from the Crystallography Open Database", "space_group": "R-3", "cell": {"a": 6.065, "c": 17.42}, "sites": [["Fe", "6c", 0, 0, 0.1667], ["Cl", "18f", 0, 0.358, 0.422]]}}, "notes_on_the_results": {"notes": ["DFT reaches this structure both by itself and after a learned potential has taken the relaxation's first steps. No distortion of lower symmetry was looked for, except any that an order of spins or orbitals brings, so the crystal may be unstable against one.", "Through its 6 Cl, Fe shares edges with 3 Fe.", "The strongest bonds, judged by their lengths, form layers, and the shortest contact between those is Cl–Cl at 3.63 Å.", "Another structure of this formula, one built by analogy with a form of RuCl₃, in space group P3_112, lies 1 meV per atom above the crystal, which counts as a tie, and has nearly the same volume.", "Occupations of the d shells' natural orbitals, out of 1 for each spin, with U = 2.5 eV on Fe: Fe, majority 1.00 × 5 and minority 0.34 × 2, 0.08 × 2, 0.07."]}, "run_times": {"relaxation_and_ground_state": ["r²SCAN+U+rVV10 single point, 6 runs (spin-polarised): from 7 s (8 atoms, 4×4×4 k-mesh) to 11 s (16 atoms, 32 k-points, light settings) on 4 vCPUs (AMD EPYC), summing to 54 s.", "r²SCAN+U+rVV10 single point, 4 runs (16 atoms, 32 k-points, spin-polarised, light settings): 6 to 7 s each on 16 vCPUs (AMD EPYC), summing to 25 s.", "r²SCAN+U+rVV10 relaxation, 5 runs (spin-polarised): from 6 s (8 atoms, 4×4×4 k-mesh, 2 steps) to 12 s (16 atoms, 108 k-points, 5 steps) on 16 vCPUs (AMD EPYC), summing to 41 s.", "r²SCAN+U+rVV10 single point, 2 runs (8 atoms, 4×4×4 k-mesh): 14 s (light settings) and 31 s (spin-polarised) on 4 vCPUs (AMD EPYC).", "r²SCAN+U+rVV10 single point with band energies, 2 runs (16 atoms, 108 k-points, spin-polarised): 11 s (bands at 40 k-points) and 20 s (bands at 52 k-points) on 16 vCPUs (AMD EPYC).", "Together these used 32 vCPU-minutes."]}}